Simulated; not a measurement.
{"formula": "Na5GaSn2", "space_group": "P2_1/m", "property": "relaxed structure and formation energy", "method": {"name": "r²SCAN", "program": "dft", "known_error": "On alloys and other crystals with few anions or none in our tests, it missed measured formation enthalpies by 0.05 eV per atom and volumes by 1.5% on average. Its competing phases and elements may have used any of our builds. Put on one zero, their energies agreed within 0.13 meV per atom in nine of ten, but about one magnetic run in fifty ended in another state."}, "notes": ["A learned potential took the relaxation's first steps, and DFT finished it. No distortion of lower symmetry was looked for, except any that an order of spins or orbitals brings, so the crystal may be unstable against one.", "The values with spin–orbit coupling rest on a further run, with no atom moved. All the others leave it out.", "The hull is built from a list of measured and predicted phases of these elements, in the same method. Most of those were relaxed by a learned potential and then loosely by DFT, which in a few left the potential's cell as it was.", "A label such as Na1 counts that element's sites, in the structure's order.", "The formation energy is relative to bcc Na, α-Ga and grey Sn.", "Our list of phases has no other structure of this formula, so none was compared."], "caution": "Some of these results are doubtful; see the notes after them.", "values": {"formation_energy_eV_per_atom": -0.231, "energy_above_hull_meV_per_atom": 18, "cohesive_energy_eV_per_atom": 2.07, "band_gap_eV": 0.48, "gap_is_direct": false, "least_direct_gap_eV": 0.77, "density_g_per_cm3": 2.89, "volume_Å3_per_atom": 30.36, "magnetic_order": "none", "formation_energy_with_spin_orbit_eV_per_atom": -0.232, "band_gap_with_spin_orbit_eV": 0.44, "least_direct_gap_with_spin_orbit_eV": 0.77, "dimensions_of_bonding": 3, "is_polar": false, "nearest_neighbours_Å": {"Ga–Sn": 2.52, "Na–Sn": 3.08}, "neighbours": {"Na1": "3 Sn (1 at 3.08, 1 at 3.09 and 1 at 3.11 Å), 8 Na at 3.72 to 4.10 Å and 1 Ga at 3.78 Å", "Na2": "3 Sn (1 at 3.23, 1 at 3.30 and 1 at 3.42 Å), 3 Ga (1 at 3.32, 1 at 3.38 and 1 at 3.65 Å) and 6 Na at 3.34 to 3.94 Å", "Na3": "4 Sn at 3.26 to 3.75 Å, 8 Na at 3.34 to 4.10 Å and 1 Ga at 3.66 Å", "Ga": "2 Sn at 2.52 Å (180° apart) and 8 Na at 3.32 to 3.66 Å", "Sn1": "1 Ga at 2.52 Å and 9 Na at 3.11 to 3.75 Å", "Sn2": "1 Ga at 2.52 Å and 8 Na at 3.08 to 3.36 Å"}, "lowest_mixture_of_other_formulas": [{"formula": "Na9Sn4", "space_group": "Cmcm", "share_of_atoms": 0.569, "formation_energy_eV_per_atom": -0.246, "structure_is_from": "the Materials Project"}, {"formula": "Na10Ga6Sn3", "space_group": "P4_2/mnm", "share_of_atoms": 0.396, "formation_energy_eV_per_atom": -0.254, "structure_is_from": "the Materials Project"}, {"formula": "Na11Sn6", "space_group": "Cmcm", "share_of_atoms": 0.035, "formation_energy_eV_per_atom": -0.255, "structure_is_by_analogy": true}], "energy_above_that_mixture_meV_per_atom": 18}, "structure": {"cell": {"a": 5.806, "b": 9.632, "c": 8.757, "beta": 97.34}, "sites": [["Na", "2e", 0.0716, 0.25, 0.4775], ["Na", "4f", 0.1801, 0.5765, 0.8912], ["Na", "4f", 0.4133, 0.5766, 0.3077], ["Ga", "2e", 0.3109, 0.25, 0.0955], ["Sn", "2e", 0.0752, 0.25, 0.8333], ["Sn", "2e", 0.549, 0.25, 0.3575]], "relaxed_in": "r²SCAN", "before_relaxation": {"source": "a guess, made by putting other elements into another crystal's structure, and relaxing or resizing it with learned potentials", "space_group": "P2_1/m", "cell": {"a": 5.857, "b": 9.629, "c": 8.696, "beta": 96.98}, "sites": [["Na", "2e", 0.0685, 0.25, 0.4796], ["Na", "4f", 0.1709, 0.5766, 0.8853], ["Na", "4f", 0.4219, 0.5775, 0.3063], ["Ga", "2e", 0.3149, 0.25, 0.0913], ["Sn", "2e", 0.065, 0.25, 0.8349], ["Sn", "2e", 0.5492, 0.25, 0.3557]]}}, "notes_on_the_results": {"notes": ["With a gap as narrow as this crystal's, r²SCAN can put the wrong valley lowest, as it does in Ge.", "The relaxed crystal is itself among the listed phases, one built by analogy with a form of Na₅GaGe₂.", "No moments survive from a start with parallel spins.", "The band gap is indirect, from a point near k = (0.2, 0, −0.5) to a point near k = (0.36, 0, −0.14). The least direct gap lies at a point near k = (0, 0.42, 0). Here k is in the reciprocal axes of the conventional cell.", "In r²SCAN, a gap as narrow as this crystal's is often half the real one, or less."]}, "run_times": {"relaxation_and_ground_state": ["The learned potential PET-MAD, first guess at the structure, which DFT may not use (16 atoms): 9 s on 4 vCPUs (AMD EPYC).", "r²SCAN single point, 2 runs (16 atoms): 16 s (36 k-points) and 27 s (20 k-points, spin-polarised) on 4 vCPUs (Intel Xeon).", "r²SCAN single point (16 atoms, 84 k-points): 18 s on 16 vCPUs (Intel Xeon).", "r²SCAN relaxation (16 atoms, 45 k-points, 5 steps): 6 s on 16 vCPUs (AMD EPYC).", "r²SCAN single point with band energies, 4 runs (16 atoms, 48 k-points): from 10 s (bands at 10 k-points) to 27 s (bands at 103 k-points) on 16 vCPUs (Intel Xeon), summing to 75 s.", "r²SCAN+SOC single point with band energies (16 atoms, 36 k-points, bands at 15 k-points): 11 s on 16 vCPUs (AMD EPYC).", "Together these used 33 vCPU-minutes."]}}